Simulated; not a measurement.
{"formula": "Zn3Sb2", "space_group": "C2/m", "property": "lattice thermal conductivity", "of": {"temperature_K": 600}, "method": {"name": "the phonons' Boltzmann equation with three-phonon, four-phonon and isotope scattering but none by electrons, and wave-like tunnelling between branches, on forces from r²SCAN+rVV10", "program": "Our DFT code, phono3py 4.13 and FourPhonon 1.3, with our own scripts for the force constants", "known_error": "In our tests near 300 K, some in PBEsol, crystals that were too anharmonic for this method or had imaginary modes came out at 0.3 to 4 times the measured value."}, "notes": ["An element's sites are numbered in the order in which the structure lists them.", "The supercells' electrons are smeared by 0.2 eV, which weakens any anomaly that comes from the Fermi surface.", "Wavevectors q are in the reciprocal axes of the conventional cell.", "The values leave out spin–orbit coupling."], "caution": "Some of these results are doubtful; see the notes after them.", "structure": {"cell": {"a": 16.453, "b": 4.404, "c": 7.574, "beta": 115.76}, "sites": [["Zn", "4i", 0.0398, 0, 0.3827], ["Zn", "4i", 0.2109, 0, 0.547], ["Zn", "4i", 0.3622, 0, 0.0239], ["Sb", "4i", 0.1382, 0, 0.8018], ["Sb", "4i", 0.3894, 0, 0.7106]], "relaxed_in": "r²SCAN+rVV10", "starting_structure": "a calculated one from the Open Quantum Materials Database"}, "values": {"conductivity_W_per_m_K": null}, "ground_state": {"method": "r²SCAN+rVV10", "program": "our DFT code", "energy_above_hull_meV_per_atom": 23, "magnetic_order": "none"}, "notes_on_the_results": {"notes": ["The conductivity isn't settled, since in displacements as large as thermal motion's at 600 K the cubic forces are 32.0% of the harmonic ones, and we trust force constants of the lattice at rest only up to 30%. The fitted force constants give no imaginary phonon.", "Its phonons' widths are on average 31.8% of their frequencies, counting none as over 100%, where we trust this perturbation theory only up to 8%. Without four-phonon scattering, whose calculated rates are unsure once they are so high, the mean width would be 13.5%. The solution itself came to 0.38 W/(m K), as a mean over directions. That and the figures below may be far off, and count as no values. In our tests, crystals that were too anharmonic mostly came out at 0.4 to 0.9 times their measured conductivities, but CuI at 4 times. The force constants were fitted to the forces in 142 randomly displaced supercells, without the long-range forces of Born charges, which need a gap.", "By direction, the solution came to 0.37 W/(m K) along a, 0.45 along b and 0.39 along c, and its principal values are 0.25, 0.43 and 0.45. The lowest lies 28° from the normal to b and c.", "In r²SCAN+rVV10 the crystal has no gap, or one of under 0.1 eV. Heat that electrons carry, which is most of a good metal's, is left out, and so is their scattering of phonons. In our test, InAs, InSb and black phosphorus, whose calculated gaps are under 0.1 eV, came within 13% of their measured conductivities. Cu, TiC and θ-TaN came within 15% of the lattice's part in published calculations that have that scattering, but W was 4 times as high. Al was about 2 to 3.5 times as high as published even without it. TiN, HfN, TaC and NbC, which were checked for their high values, were 4 to 9 times as high as published lattice parts.", "The heat capacity is 1.66 MJ/(m³ K). In displacements as large as classical thermal motion's, the cubic forces are 32% of the harmonic ones. The strongest bonds set that figure, which says little of a loosely held atom. Over all the modes, most of which carry little heat, the phonons' widths are on average 31.8% of their frequencies, and would be 13.5% without four-phonon scattering. Four-phonon collisions make 48% of the scattering of those that carry the heat.", "Half of the heat is carried by phonons below 54 cm⁻¹, and nine tenths below 125, in a spectrum that reaches 235 and whose widest gap runs from 192 to 204. Half is carried by free paths of over 0.71 nm, in modes that hold 4.0% of the heat capacity. Half is carried by phonons that are faster than 1.6 km/s, and half by those that live longer than 0.45 ps. These medians follow whichever modes still carry the heat, so more scattering can raise them.", "By frequency, in steps of 20 cm⁻¹ from zero, the shares of the heat are 16, 18, 25, 16, 5, 8 and 9%, with 4% above 140. By branch, counted from the lowest at each wavevector, the first 6 carry 7, 17, 7, 3, 4 and 5%, and the other 24 together 57%.", "These are the 8 modes with the largest shares of the heat on this mesh of 810 wavevectors, each with its number of equivalent wavevectors, its frequency, speed and lifetime, and their joint share: branch 2 at q = (0, 1/15, 0), ×2, 12 cm⁻¹, 2.2 km/s, 17 ps, 4.2%; branch 2 at q = (0, 1/15, 1/9), ×4, 15 cm⁻¹, 1.9 km/s, 7.5 ps, 2.5%; branch 2 at q = (0, 0, 1/9), ×2, 11 cm⁻¹, 2.0 km/s, 7.2 ps, 1.6%; branch 1 at q = (0, 0, 1/9), ×2, 9 cm⁻¹, 2.2 km/s, 5.3 ps, 1.3%; branch 2 at q = (1/3, 0, 0), ×2, 11 cm⁻¹, 1.3 km/s, 7.4 ps, 0.9%; branch 2 at q = (1/3, 1/15, 0), ×4, 21 cm⁻¹, 2.4 km/s, 1.2 ps, 0.7%; branch 1 at q = (0, 1/15, 1/9), ×4, 12 cm⁻¹, 1.8 km/s, 2.5 ps, 0.7%; branch 2 at q = (0, 2/15, 1/9), ×4, 22 cm⁻¹, 1.6 km/s, 3.5 ps, 0.7%. The modes nearest Γ also stand for the longer waves that the mesh misses, so their shares, and those of the lowest frequencies, depend on the mesh. The four-phonon rates are sampled at random, so the lifetime and share of a mode that is scattered mostly that way can be far off.", "It would be 80% higher without four-phonon scattering, the same with one isotope of each element, and 1% lower by relaxation times, which treat every collision as resisting the flow. Tunnelling between modes gives 65% of it, or 0.24 W/(m K), which is left out of the shares of the heat above. Our own correction for the longest sound waves, which phono3py's mesh samples poorly, gives 2% of the conductivity. In grains of 100 nm, whose walls scatter every phonon, it is 0.37 W/(m K), or 97% as much. That includes 0.24 W/(m K) of tunnelling, which was calculated again with the walls' scattering added to the modes' widths. Of the heat in those grains, tunnelling aside, half is carried below 54 cm⁻¹ and nine tenths below 126, and the lowest three branches carry 29%. With tunnelling, the conductivity within such a grain is 0.37 W/(m K) along a, 0.44 along b and 0.38 along c. Tunnelling isn't calculated again for the mean values without four-phonon scattering and with one isotope of each element, but is held at 0.24 W/(m K).", "By the fitted force constants, the lowest optical mode at Γ is 6 cm⁻¹, moving the atoms mostly along b, with 62% of its kinetic energy on Sb (48% on Sb1 and 14% on Sb2) and 38% on Zn (27% on Zn3 and 11% on Zn1); and the lowest mode of the waves that double the cell, at the zone-boundary point q = (1, 0, 0), is 15 cm⁻¹, moving the atoms mostly along b, with 62% of its kinetic energy on Sb (53% on Sb1) and 38% on Zn (30% on Zn3). Under 40 cm⁻¹ the fit can be off by tens of cm⁻¹, and can hide a weak instability. A mode can be low because its atoms are heavy, so these shares needn't show which atom is held most loosely.", "At 600 K its phonons are strongly damped. Heat then also shifts their frequencies, which is left out, and can change the value by a third or more.", "In its harmonic spectrum, by frozen waves, a mode at Γ or on the zone's boundary is too soft, beside the calculation's noise, to be sure of its frequency or that it's real.", "The remaining notes are on the crystal's structure and ground state.", "Only estimates put some other structures of this formula higher, so one may still be lower. They rest partly on stored DFT results in ABINIT's r²SCAN and our DFT code's r²SCAN, shifted by a fit to the scale of our DFT code's r²SCAN+rVV10, and partly on a structure that a learned potential relaxed, and DFT didn't.", "The ground state's bands, in r²SCAN+rVV10, touch or overlap only slightly, and that functional can close a real gap."]}, "run_times": {"this_property": ["Drawing of randomly displaced supercells: 1 s on 4 vCPUs (Intel Xeon).", "Our DFT code, r²SCAN+rVV10 single point, 146 runs: from 9 s (30 atoms, 24 k-points) to 62 s (50 atoms, 40 k-points) on 16 vCPUs, summing to 54 min.", "phono3py and FourPhonon, phonon Boltzmann transport with three-phonon scattering and randomly sampled four-phonon processes, after a fit of force constants to given forces (10 atoms, 810 three-phonon q-points): 4.8 min on 16 vCPUs (Intel Xeon).", "Together these used 16 vCPU-hours."]}}